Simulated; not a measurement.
{"formula": "CoP2O7", "space_group": "P2_1", "property": "band gap", "method": {"name": "HSE06, without phonons or spin–orbit coupling", "program": "dft", "known_error": "In our tests on 44 magnetic insulators of 3d metals, HSE06 missed the measured gap, mostly an edge of absorption, by 0.7 eV on average, and was usually too wide."}, "notes": ["Those differ slightly, which adds to the error of any difference between the runs, and can by itself fail a check.", "Whether the gap is direct is judged in the zone of the magnetic cell, which is twice as large as the crystal's primitive cell and folds its bands.", "The remaining notes are on the crystal's structure and ground state.", "r²SCAN+U can choose the wrong magnetic order, or give one to a crystal that really has none."], "structure": {"cell": {"a": 4.627, "b": 7.653, "c": 6.765, "beta": 106.16}, "sites": [["Co", "2a", 0.222, 0, 0.2274], ["P", "2a", 0.2237, 0.7332, 0.6017], ["P", "2a", 0.389, 0.3194, 1.0058], ["O", "2a", -0.0541, 0.6902, 0.6729], ["O", "2a", 0.1464, 0.458, 0.9602], ["O", "2a", 0.1145, 0.8352, 0.4049], ["O", "2a", 0.2838, 0.1322, 0.0094], ["O", "2a", 0.4202, 0.8669, 0.7663], ["O", "2a", 0.4148, 0.5707, 0.5906], ["O", "2a", 0.405, 0.8163, 0.1375]], "relaxed_in": "r²SCAN+U (U = 2.3 eV on Co)", "starting_structure": "a calculated one from the Alexandria database"}, "values": {"band_gap_eV": 2.43, "gap_type": "indirect, but nearly direct", "least_direct_gap_eV": 2.44, "sizes_of_the_largest_moments_within_atomic_spheres_μB": {"Co": 0.95}}, "ground_state": {"method": "r²SCAN+U", "program": "dft", "energy_above_hull_meV_per_atom": 127, "band_gap_eV": 1.32, "magnetic_order": "antiferromagnetic", "kind_of_order_is_decided_in_this_method": false}, "notes_on_the_results": {"notes": ["The remaining notes are on the crystal's structure and ground state.", "In r²SCAN+U, the closest state found with a higher spin on all of its Co lies 35 meV per such Co above the ground state. The balance between spin states depends strongly on the U, so the real crystal may be in another.", "A state with higher spins lies so close that the kind of order isn't decided.", "Its competing phases had fewer starts in their searches, so one with Co may have a lower state too, which would raise the energy above the hull."]}, "run_times": {"this_property": ["HSE06 single point with band energies (40 atoms, 20 k-points, bands at 7 k-points, spin-polarised): 5.2 min on 16 vCPUs (Intel Xeon).", "PBEsol+U single point (40 atoms, 6 k-points, spin-polarised): 18 s on 4 vCPUs (Intel Xeon).", "PBEsol+U single point (40 atoms, 6 k-points, spin-polarised): 18 s on 16 vCPUs (Intel Xeon).", "PBEsol+U search for the lowest filling of the orbitals (40 atoms, 6 k-points, spin-polarised, light settings): 5.9 min on 4 vCPUs (Intel Xeon).", "HSE06 single point with band energies (40 atoms, 20 k-points, bands at 7 k-points, spin-polarised): 30 min on 16 vCPUs (Intel Xeon).", "Together these used 9.9 vCPU-hours."]}}